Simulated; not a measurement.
{"series": "A free film of polar orthorhombic (Pca2₁) ZrO2 with (001) faces, 6 layers of cations thick, at its crystal's own lattice, with n × (NH3 taken up) on each face of the cell", "what_changes": "the number n", "about": "These values are gathered from the members' own records, and the series may have further members that aren't given here. A pair of members is compared in the methods that have both. The methods disagree on it if two put it in opposite orders, each by more than any stated margin, and it's otherwise too close to tell if one is within that margin. Signs are counted likewise. A percentage is null where the mean size is within the margin. Agreement between methods doesn't show that they're right.", "quantities": [{"quantity": "the film's energy over the compound's usual crystal, against free NH3 at 0 K, in meV per cation", "methods_and_checks": ["Single points, in VASP unless another code is named, on r²SCAN+rVV10 structures that the learned potential PET-MAD searched, at 0 K with static nuclei. One-shot HSE06 is HSE06's energy and levels on r²SCAN+rVV10's orbitals, without self-consistency. r²SCAN+rVV10's adsorption energies of water, with no vibrations, against 10 heats measured on oxides' powders: 39% off on average (our mark is 25%), and 10 are too large in size; the changes between them are 59% off (mark 50%), and 26 of 33 go the right way. This missed our marks. r²SCAN+rVV10's adsorption energies of water and ammonia, with no vibrations, against 6 from thermal desorption off single faces of TiO2 and MgO: 24% off on average (our mark is 25%), and 5 are too large in size; the changes between them are 40% off (mark 50%), and 6 of 6 go the right way. This met our marks. r²SCAN+rVV10's surface energies with water, against 7 measured on powders: 62% off on average (our mark is 25%), and 0 are too large in size; the changes between them are 92% off (mark 50%), and 13 of 17 go the right way. This missed our marks. A search with twice the effort, from another seed, found a lower form, by over 0.02 J/m², in 3 of 34 films with an ending or moved ions that keep their phase. The largest gain was 0.09 J/m², or 8% of their mean surface energy. The records give the forms so found, but a film with no such start may have missed as much."], "members": [{"member": "n = 1", "note": "It has left its phase, as it was cut, and its middle fits the monoclinic (P2₁/c) crystal.", "r²SCAN+rVV10": 292.5, "r²SCAN": 256.5, "PBEsol": 234.5, "LDA": 235.7, "one-shot HSE06": 247.8, "HSE06": 247.1}, {"member": "n = 2", "note": "It has left its phase, as it was cut, and its middle fits the monoclinic (P2₁/c) crystal. The first empty level of the film lies so near the vacuum's that it may be a state of the vacuum.", "r²SCAN+rVV10": 178.0, "r²SCAN": 184.4, "PBEsol": 130.8, "LDA": 31.8, "one-shot HSE06": 206.1, "HSE06": 204.3}], "agreement": {"margin": 3.0, "all methods": {"on_each_member's_sign": {"agree": 2, "disagree": 0}, "on_each_pair's_order": {"agree": 1, "disagree": 0}}, "r²SCAN against r²SCAN+rVV10": {"on_each_member's_sign": {"agree": 2, "disagree": 0}, "on_each_pair's_order": {"agree": 1, "disagree": 0}, "mean_difference": -14.8, "mean_absolute_difference_as_percent_of_the_mean_size": 9.0, "mean_absolute_difference_in_changes_between_members_as_percent_of_their_mean_size": 37.0}, "PBEsol against r²SCAN+rVV10": {"on_each_member's_sign": {"agree": 2, "disagree": 0}, "on_each_pair's_order": {"agree": 1, "disagree": 0}, "mean_difference": -52.6, "mean_absolute_difference_as_percent_of_the_mean_size": 22.4, "mean_absolute_difference_in_changes_between_members_as_percent_of_their_mean_size": 9.4}, "LDA against r²SCAN+rVV10": {"on_each_member's_sign": {"agree": 2, "disagree": 0}, "on_each_pair's_order": {"agree": 1, "disagree": 0}, "mean_difference": -102.0, "mean_absolute_difference_as_percent_of_the_mean_size": 43.1, "mean_absolute_difference_in_changes_between_members_as_percent_of_their_mean_size": 78.1}, "one-shot HSE06 against r²SCAN+rVV10": {"on_each_member's_sign": {"agree": 2, "disagree": 0}, "on_each_pair's_order": {"agree": 1, "disagree": 0}, "mean_difference": -8.3, "mean_absolute_difference_as_percent_of_the_mean_size": 15.5, "mean_absolute_difference_in_changes_between_members_as_percent_of_their_mean_size": 63.6}, "HSE06 against r²SCAN+rVV10": {"on_each_member's_sign": {"agree": 2, "disagree": 0}, "on_each_pair's_order": {"agree": 1, "disagree": 0}, "mean_difference": -9.55, "mean_absolute_difference_as_percent_of_the_mean_size": 15.2, "mean_absolute_difference_in_changes_between_members_as_percent_of_their_mean_size": 62.6}}}, {"quantity": "the film's gap, in eV", "methods_and_checks": ["Single points, in VASP unless another code is named, on r²SCAN+rVV10 structures that the learned potential PET-MAD searched, at 0 K with static nuclei. One-shot HSE06 is HSE06's energy and levels on r²SCAN+rVV10's orbitals, without self-consistency. The crystals' ionisation energies in HSE06, one-shot or self-consistent, against 9 from photoemission on oxides and GaN: 7% off on average (our mark is 10%), and 3 are too large in size; the changes between them are 71% off (mark 50%), and 24 of 27 go the right way. This missed our marks. A search with twice the effort, from another seed, found a lower form, by over 0.02 J/m², in 3 of 34 films with an ending or moved ions that keep their phase. The largest gain was 0.09 J/m², or 8% of their mean surface energy. The records give the forms so found, but a film with no such start may have missed as much. With hydrogen on the faces, the levels depend on which of several nearly tied arrangements is lowest. In 33 of our first 94 watered films with several forms, those within 0.1 eV of each other differed by over 0.5 eV in the vacuum's step, and by up to 1.9 eV, or 30% of an ionisation energy. One-shot gaps are wider than self-consistent ones by 10% in TiO2, 32% in CeO2, and within 5% of them in our other compounds that had both."], "members": [{"member": "n = 1", "note": "It has left its phase, as it was cut, and its middle fits the monoclinic (P2₁/c) crystal.", "r²SCAN+rVV10": 4.04, "one-shot HSE06": 5.22, "HSE06": 5.12}, {"member": "n = 2", "note": "It has left its phase, as it was cut, and its middle fits the monoclinic (P2₁/c) crystal. The first empty level of the film lies so near the vacuum's that it may be a state of the vacuum.", "r²SCAN+rVV10": 3.91, "one-shot HSE06": 4.56, "HSE06": 4.45}], "agreement": {"margin": 0.05, "all methods": {"on_each_member's_sign": {"agree": 2, "disagree": 0}, "on_each_pair's_order": {"agree": 1, "disagree": 0}}, "one-shot HSE06 against r²SCAN+rVV10": {"on_each_member's_sign": {"agree": 2, "disagree": 0}, "on_each_pair's_order": {"agree": 1, "disagree": 0}, "mean_difference": 0.915, "mean_absolute_difference_as_percent_of_the_mean_size": 23.0, "mean_absolute_difference_in_changes_between_members_as_percent_of_their_mean_size": 407.7}, "HSE06 against r²SCAN+rVV10": {"on_each_member's_sign": {"agree": 2, "disagree": 0}, "on_each_pair's_order": {"agree": 1, "disagree": 0}, "mean_difference": 0.81, "mean_absolute_difference_as_percent_of_the_mean_size": 20.4, "mean_absolute_difference_in_changes_between_members_as_percent_of_their_mean_size": 415.4}}}, {"quantity": "the vacuum's level beside the polarisation's negative face, over that beside its positive one, in eV", "methods_and_checks": ["Single points, in VASP unless another code is named, on r²SCAN+rVV10 structures that the learned potential PET-MAD searched, at 0 K with static nuclei. One-shot HSE06 is HSE06's energy and levels on r²SCAN+rVV10's orbitals, without self-consistency. It hasn't been checked against measurements. A search with twice the effort, from another seed, found a lower form, by over 0.02 J/m², in 3 of 34 films with an ending or moved ions that keep their phase. The largest gain was 0.09 J/m², or 8% of their mean surface energy. The records give the forms so found, but a film with no such start may have missed as much. With hydrogen on the faces, the levels depend on which of several nearly tied arrangements is lowest. In 33 of our first 94 watered films with several forms, those within 0.1 eV of each other differed by over 0.5 eV in the vacuum's step, and by up to 1.9 eV, or 30% of an ionisation energy."], "members": [{"member": "n = 1", "note": "It has left its phase, as it was cut, and its middle fits the monoclinic (P2₁/c) crystal.", "r²SCAN+rVV10": 1.02, "r²SCAN": 1.02, "PBEsol": 0.98, "LDA": 0.96}, {"member": "n = 2", "note": "It has left its phase, as it was cut, and its middle fits the monoclinic (P2₁/c) crystal. The first empty level of the film lies so near the vacuum's that it may be a state of the vacuum.", "r²SCAN+rVV10": 0.0, "r²SCAN": 0.0, "PBEsol": 0.0, "LDA": 0.0}], "agreement": {"margin": 0.05, "all methods": {"on_each_member's_sign": {"agree": 1, "disagree": 0, "too_close_to_tell": 1}, "on_each_pair's_order": {"agree": 1, "disagree": 0}}, "r²SCAN against r²SCAN+rVV10": {"on_each_member's_sign": {"agree": 1, "disagree": 0, "too_close_to_tell": 1}, "on_each_pair's_order": {"agree": 1, "disagree": 0}, "mean_difference": 0.0, "mean_absolute_difference_as_percent_of_the_mean_size": 0.0, "mean_absolute_difference_in_changes_between_members_as_percent_of_their_mean_size": 0.0}, "PBEsol against r²SCAN+rVV10": {"on_each_member's_sign": {"agree": 1, "disagree": 0, "too_close_to_tell": 1}, "on_each_pair's_order": {"agree": 1, "disagree": 0}, "mean_difference": -0.02, "mean_absolute_difference_as_percent_of_the_mean_size": 3.9, "mean_absolute_difference_in_changes_between_members_as_percent_of_their_mean_size": 3.9}, "LDA against r²SCAN+rVV10": {"on_each_member's_sign": {"agree": 1, "disagree": 0, "too_close_to_tell": 1}, "on_each_pair's_order": {"agree": 1, "disagree": 0}, "mean_difference": -0.03, "mean_absolute_difference_as_percent_of_the_mean_size": 5.9, "mean_absolute_difference_in_changes_between_members_as_percent_of_their_mean_size": 5.9}}}]}